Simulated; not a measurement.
{"formula": "RbZn4As3", "space_group": "P4/mmm", "property": "lattice thermal conductivity", "of": {"temperature_K": 600}, "method": {"name": "the phonons' Boltzmann equation with three-phonon, four-phonon and isotope scattering, and wave-like tunnelling between branches, on forces from r²SCAN", "program": "The DFT code, phono3py 4.13 and FourPhonon 1.3, with our own scripts for the force constants", "known_error": "In our tests near 300 K, some in PBEsol, crystals that were too anharmonic for this method or had imaginary modes came out at 0.3 to 4 times the measured value."}, "notes": ["An element's sites are numbered in the order in which the structure lists them.", "Wavevectors q are in the reciprocal axes of the conventional cell."], "caution": "Some of these results are doubtful; see the notes after them.", "values": {"conductivity_W_per_m_K": null}, "structure": {"cell": {"a": 4.147, "c": 10.429}, "sites": [["Rb", "1a", 0, 0, 0], ["Zn", "4i", 0, 0.5, 0.3426], ["As", "1b", 0, 0, 0.5], ["As", "2h", 0.5, 0.5, 0.2109]], "relaxed_in": "r²SCAN", "starting_structure": "a measured one from the Crystallography Open Database"}, "measured": ["The measured thermal conductivity of the lattice is 1.61 W/(m K), at 312 K, by the laser-flash method, on a polycrystal (Ono et al., ACS Omega, 2023).", "Defects scatter too, so a real sample's value tends to lie below a perfect crystal's."], "ground_state": {"method": "r²SCAN", "program": "dft", "energy_above_hull_meV_per_atom": 0, "magnetic_order": "none"}, "notes_on_the_results": {"notes": ["The conductivity isn't settled, since in displacements as large as thermal motion's at 600 K the cubic forces are 38.2% of the harmonic ones, and we trust force constants of the lattice at rest only up to 30%. The fitted force constants give no imaginary phonon.", "Its phonons' widths are on average 14.7% of their frequencies, where we trust this perturbation theory only up to 8%. The solution itself came to 0.79 W/(m K), as a mean over directions. That and the figures below may be far off, and count as no values. In our tests, crystals that were too anharmonic mostly came out at 0.4 to 0.9 times their measured conductivities, but CuI at 4 times. The force constants were fitted to the forces in 90 randomly displaced supercells, without the long-range forces of Born charges, for which the crystal's gap in r²SCAN is too narrow.", "By direction, the solution came to 1.01 W/(m K) in the plane of a and b, and 0.35 along c.", "The heat capacity is 1.83 MJ/(m³ K). In displacements as large as classical thermal motion's, the cubic forces are 38% of the harmonic ones. The strongest bonds set that figure, which says little of a loosely held atom. Over all the modes, most of which carry little heat, the phonons' widths are on average 14.7% of their frequencies. Four-phonon collisions make 27% of the scattering of those that carry the heat.", "Half of the heat is carried by phonons below 43 cm⁻¹, and nine tenths below 100, in a spectrum that reaches 236. Half is carried by free paths of over 4.3 nm, in modes that hold 1.9% of the heat capacity. Half is carried by phonons that are faster than 1.8 km/s, and half by those that live longer than 2.6 ps. These medians follow whichever modes still carry the heat, so more scattering can raise them. Those figures are of the mean over directions. In the worst one, half of the heat is carried by modes that hold 0.18% of the heat capacity, and the carriers' velocities have a median component that way of 1.2 km/s, and their lifetimes a median of 6.0 ps. In the best, those are 1.4%, 1.5 km/s and 2.3 ps.", "By frequency, in steps of 20 cm⁻¹ from zero, the shares of the heat are 13, 33, 26, 13, 5, 3 and 3%, with 4% above 140. By branch, counted from the lowest at each wavevector, the first 6 carry 14, 26, 22, 6, 5 and 4%, and the other 18 together 22%.", "These are the 8 modes with the largest shares of the heat on this mesh of 1,125 wavevectors, each with its number of equivalent wavevectors, its frequency, speed and lifetime, and their joint share: branch 3 at q = (1/15, 0, 0), ×4, 22 cm⁻¹, 4.0 km/s, 17 ps, 6.8%; branch 2 at q = (1/15, 0, 1/5), ×8, 17 cm⁻¹, 1.9 km/s, 19 ps, 3.3%; branch 3 at q = (1/15, 0, 1/5), ×8, 27 cm⁻¹, 3.2 km/s, 5.7 ps, 2.8%; branch 2 at q = (1/15, 0, 0), ×4, 10 cm⁻¹, 1.8 km/s, 31 ps, 2.4%; branch 2 at q = (1/15, 1/15, 0), ×4, 19 cm⁻¹, 2.4 km/s, 18 ps, 2.3%; branch 3 at q = (1/15, 1/15, 0), ×4, 28 cm⁻¹, 3.6 km/s, 7.7 ps, 2.1%; branch 2 at q = (2/15, 1/15, 1/5), ×16, 28 cm⁻¹, 2.3 km/s, 5.3 ps, 1.9%; branch 1 at q = (1/15, 1/15, 1/5), ×8, 18 cm⁻¹, 1.8 km/s, 12 ps, 1.6%. The modes nearest Γ also stand for the longer waves that the mesh misses, so their shares, and those of the lowest frequencies, depend on the mesh. The four-phonon rates are sampled at random, so the lifetime and share of a mode that is scattered mostly that way can be far off.", "It would be 33% higher without four-phonon scattering, the same with one isotope of each element, and 1% lower by relaxation times, which treat every collision as resisting the flow. Tunnelling between modes gives 27% of it, or 0.21 W/(m K), which is left out of the shares of the heat above. Our own correction for the longest sound waves, which phono3py's mesh samples poorly, gives 7% of the conductivity. In grains of 100 nm, whose walls scatter every phonon, it is 0.72 W/(m K), or 91% as much. That includes 0.21 W/(m K) of tunnelling, which was calculated again with the walls' scattering added to the modes' widths. Of the heat in those grains, tunnelling aside, half is carried below 45 cm⁻¹ and nine tenths below 106, and the lowest three branches carry 57%. With tunnelling, the conductivity within such a grain is 0.92 W/(m K) along a, 0.92 along b and 0.32 along c. Tunnelling isn't calculated again for the mean values without four-phonon scattering and with one isotope of each element, but is held at 0.21 W/(m K).", "By the fitted force constants, the lowest optical mode at Γ is 38 cm⁻¹, moving the atoms mostly perpendicular to c, with 48% of its kinetic energy on As (34% on As1 and 14% on As2), 35% on Zn and 17% on Rb; and the lowest mode of the waves that double the cell, at Z, is 19 cm⁻¹, moving the atoms mostly perpendicular to c, with 57% of its kinetic energy on Zn and 43% on As (26% on As1 and 16% on As2). Under 40 cm⁻¹ the fit can be off by tens of cm⁻¹, and can hide a weak instability. A mode can be low because its atoms are heavy, so these shares needn't show which atom is held most loosely.", "At 600 K its phonons are strongly damped. Heat then also shifts their frequencies, which is left out, and can change the value by a third or more.", "A separate calculation of its harmonic spectrum, by frozen waves, found no imaginary mode at its own wavevectors.", "The remaining notes are on the crystal's structure and ground state.", "Learned potentials relaxed some other structures of this formula and put them higher, and DFT didn't calculate them, so one may still be lower.", "In r²SCAN, a gap as narrow as this crystal's is often half the real one, or less."]}, "run_times": {"this_property": ["Drawing of randomly displaced supercells: 1 s on 4 vCPUs (Intel Xeon).", "r²SCAN single point, 42 runs: from 29 s (24 atoms, 45 k-points) to 3.2 min (40 atoms, 36 k-points) on 4 vCPUs, summing to 50 min.", "r²SCAN single point, 48 runs: from 11 s (24 atoms, 45 k-points) to 81 s (32 atoms, 3×3×3 k-mesh) on 16 vCPUs, summing to 21 min.", "r²SCAN single point, 4 runs: from 3 s (40 atoms, 30 k-points) to 4 s (32 atoms, 45 k-points) on one H100 GPU, summing to 14 s.", "phono3py and FourPhonon, phonon Boltzmann transport with three-phonon scattering and randomly sampled four-phonon processes, after a fit of force constants to given forces (8 atoms, 1,125 three-phonon q-points): 2.3 min on 16 vCPUs (AMD EPYC).", "Together these used 9.6 vCPU-hours and 14 s of an H100."]}}